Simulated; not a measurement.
{"formula": "C30H30Fe2N6O11", "space_group": "C2", "property": "electric field gradients and quadrupole couplings", "method": {"name": "r²SCAN+rVV10", "program": "dft", "known_error": "In our tests on 74 crystals, none a known magnet or with a U, 83 quadrupole couplings lay typically 10% from the measured ones, but small ones can be far off, and in four salts with nearly degenerate d orbitals Fe's Mössbauer splittings were mostly 1.6 to 3 times too large."}, "notes": ["The gradients are for atoms at rest. Vzz is the tensor's principal value of largest size. A coupling is the size of eQVzz/h, for the isotope's tabulated quadrupole moment Q (Stone, IAEA, INDC(NDS)-0833, 2021). A site's number counts its element's sites in the structure's order.", "The gradients are those of the magnetic state, whose order, uneven filling of the orbitals or slight distortion can give a site a gradient or an asymmetry that the structure's symmetry forbids. Where it makes a site's atoms differ, the largest is given. An NQR line leaves out the hyperfine field of that order, which would split it.", "Our tests had no ²H, and no ¹⁴N in a molecule. Where water or a CH₃, NH₃ or NH₄ group turns, a measured coupling is an average, and can be far smaller.", "The remaining notes are on the crystal's structure and ground state.", "Without a U, the gap in r²SCAN+rVV10 of a compound with moments on an open d shell can be several times too narrow.", "r²SCAN+rVV10 can choose the wrong magnetic order, or give one to a crystal that really has none."], "caution": "Some of these results are doubtful; see the notes after them.", "structure": {"cell": {"a": 19.731, "b": 8.645, "c": 9.299, "beta": 97.02}, "sites": [["N", "4c", 0.0855, 0, 0.1189], ["N", "4c", 0.1125, 0.5076, 0.6974], ["N", "4c", 0.1158, 0.8, 0.3758], ["H", "4c", 0.0419, 0.3664, 0.1834], ["H", "4c", 0.0547, 0.5272, 0.494], ["H", "4c", 0.0751, 0.3342, 0.5523], ["H", "4c", 0.0566, 0.9214, 0.5054], ["H", "4c", 0.0883, 0.6154, 0.8805], ["H", "4c", 0.1393, 0.4566, 0.4939], ["H", "4c", 0.1495, 0.4149, 0.0732], ["H", "4c", 0.1491, 0.9525, 0.7078], ["H", "4c", 0.1673, 0.9227, 0.0207], ["H", "4c", 0.1823, 0.3364, 0.775], ["H", "4c", 0.1872, 0.5122, 0.8768], ["H", "4c", 0.2128, 0.1857, -0.0133], ["H", "4c", 0.2187, 0.5051, 0.7059], ["H", "4c", 0.2208, 0.1913, 0.5447], ["H", "4c", 0.2369, 0.3341, 0.3132], ["Fe", "4c", 0.0426, 0.779, 0.1736], ["C", "4c", 0.0128, 0.0798, 0.7707], ["C", "4c", 0.0507, 0.1211, 0.1624], ["C", "4c", 0.069, 0.5824, 0.7692], ["C", "4c", 0.0719, 0.2725, 0.1469], ["C", "4c", 0.0938, 0.453, 0.5499], ["C", "4c", 0.1067, 0.8734, 0.4982], ["C", "4c", 0.1314, 0.298, 0.0849], ["C", "4c", 0.142, 0.0247, 0.0567], ["C", "4c", 0.167, 0.1723, 0.0387], ["C", "4c", 0.1587, 0.8887, 0.6123], ["C", "4c", 0.1791, 0.4624, 0.7684], ["C", "4c", 0.1769, 0.7377, 0.3627], ["C", "4c", 0.1824, 0.6606, 0.2197], ["C", "4c", 0.2219, 0.823, 0.5992], ["C", "4c", 0.2312, 0.745, 0.4724], ["O", "2a", 0, 0.7295, 0], ["O", "4c", 0.0091, 0.6158, 0.7163], ["O", "4c", 0.0207, 0.9336, 0.7519], ["O", "4c", 0.0516, 0.182, 0.739], ["O", "4c", 0.1281, 0.6666, 0.1285], ["O", "4c", 0.2363, 0.5983, 0.1968]], "relaxed_in": "r²SCAN+rVV10", "starting_structure": "a measured one from the Crystallography Open Database"}, "values": {"sites": {"N1": {"Vzz_1e21_V_per_m2": -7.03, "asymmetry": 0.22, "Vzz_axis": "at 59° to its shortest bond (to C)", "isotope": "14N", "quadrupole_coupling_size_MHz": 3.47, "highest_NQR_line_MHz": 2.79}, "N2": {"Vzz_1e21_V_per_m2": -6.75, "asymmetry": 0.11, "Vzz_axis": "at 88° to its shortest bond (to C)", "isotope": "14N", "quadrupole_coupling_size_MHz": 3.34, "highest_NQR_line_MHz": 2.59}, "N3": {"Vzz_1e21_V_per_m2": -7.53, "asymmetry": 0.26, "Vzz_axis": "at 58° to its shortest bond (to C)", "isotope": "14N", "quadrupole_coupling_size_MHz": 3.72, "highest_NQR_line_MHz": 3.03}, "H1": {"Vzz_1e21_V_per_m2": 2.82, "asymmetry": 0.03, "isotope": "2H", "quadrupole_coupling_size_MHz": 0.195, "highest_NQR_line_MHz": 0.147}, "H2": {"Vzz_1e21_V_per_m2": 2.71, "asymmetry": 0.06, "isotope": "2H", "quadrupole_coupling_size_MHz": 0.187, "highest_NQR_line_MHz": 0.143}, "H3": {"Vzz_1e21_V_per_m2": 2.67, "asymmetry": 0.05, "isotope": "2H", "quadrupole_coupling_size_MHz": 0.184, "highest_NQR_line_MHz": 0.141}, "H4": {"Vzz_1e21_V_per_m2": 2.85, "asymmetry": 0.05, "isotope": "2H", "quadrupole_coupling_size_MHz": 0.197, "highest_NQR_line_MHz": 0.15}, "H5": {"Vzz_1e21_V_per_m2": 2.46, "asymmetry": 0.07, "isotope": "2H", "quadrupole_coupling_size_MHz": 0.17, "highest_NQR_line_MHz": 0.13}, "H6": {"Vzz_1e21_V_per_m2": 2.78, "asymmetry": 0.08, "isotope": "2H", "quadrupole_coupling_size_MHz": 0.192, "highest_NQR_line_MHz": 0.148}, "H7": {"Vzz_1e21_V_per_m2": 2.77, "asymmetry": 0.04, "isotope": "2H", "quadrupole_coupling_size_MHz": 0.191, "highest_NQR_line_MHz": 0.145}, "H8": {"Vzz_1e21_V_per_m2": 2.84, "asymmetry": 0.04, "isotope": "2H", "quadrupole_coupling_size_MHz": 0.196, "highest_NQR_line_MHz": 0.149}, "H9": {"Vzz_1e21_V_per_m2": 2.81, "asymmetry": 0.06, "isotope": "2H", "quadrupole_coupling_size_MHz": 0.194, "highest_NQR_line_MHz": 0.149}, "H10": {"Vzz_1e21_V_per_m2": 2.64, "asymmetry": 0.06, "isotope": "2H", "quadrupole_coupling_size_MHz": 0.182, "highest_NQR_line_MHz": 0.139}, "H11": {"Vzz_1e21_V_per_m2": 2.72, "asymmetry": 0.08, "isotope": "2H", "quadrupole_coupling_size_MHz": 0.188, "highest_NQR_line_MHz": 0.145}, "H12": {"Vzz_1e21_V_per_m2": 2.78, "asymmetry": 0.05, "isotope": "2H", "quadrupole_coupling_size_MHz": 0.192, "highest_NQR_line_MHz": 0.147}, "H13": {"Vzz_1e21_V_per_m2": 2.73, "asymmetry": 0.07, "isotope": "2H", "quadrupole_coupling_size_MHz": 0.189, "highest_NQR_line_MHz": 0.145}, "H14": {"Vzz_1e21_V_per_m2": 2.85, "asymmetry": 0.03, "isotope": "2H", "quadrupole_coupling_size_MHz": 0.197, "highest_NQR_line_MHz": 0.149}, "H15": {"Vzz_1e21_V_per_m2": 2.85, "asymmetry": 0.03, "isotope": "2H", "quadrupole_coupling_size_MHz": 0.197, "highest_NQR_line_MHz": 0.149}, "Fe": {"Vzz_1e21_V_per_m2": -8.1, "asymmetry": 0.49}, "C1": {"Vzz_1e21_V_per_m2": 3.34, "asymmetry": 0.44}, "C2": {"Vzz_1e21_V_per_m2": 2.66, "asymmetry": 0.86}, "C3": {"Vzz_1e21_V_per_m2": 3.55, "asymmetry": 0.7}, "C4": {"Vzz_1e21_V_per_m2": 3.45, "asymmetry": 0.1}, "C5": {"Vzz_1e21_V_per_m2": 3.59, "asymmetry": 0.21}, "C6": {"Vzz_1e21_V_per_m2": 3.3, "asymmetry": 0.78}, "C7": {"Vzz_1e21_V_per_m2": 4.16, "asymmetry": 0.08}, "C8": {"Vzz_1e21_V_per_m2": 2.93, "asymmetry": 0.84}, "C9": {"Vzz_1e21_V_per_m2": 3.44, "asymmetry": 0.11}, "C10": {"Vzz_1e21_V_per_m2": 3.68, "asymmetry": 0.13}, "C11": {"Vzz_1e21_V_per_m2": 3.28, "asymmetry": 0.1}, "C12": {"Vzz_1e21_V_per_m2": 2.49, "asymmetry": 0.78}, "C13": {"Vzz_1e21_V_per_m2": 3.48, "asymmetry": 0.4}, "C14": {"Vzz_1e21_V_per_m2": 3.97, "asymmetry": 0.04}, "C15": {"Vzz_1e21_V_per_m2": 3.24, "asymmetry": 0.07}, "O1": {"Vzz_1e21_V_per_m2": 2.4, "asymmetry": 0.79, "isotope": "17O", "quadrupole_coupling_size_MHz": 1.49, "highest_NQR_line_MHz": 0.406}, "O2": {"Vzz_1e21_V_per_m2": -11.2, "asymmetry": 0.88, "isotope": "17O", "quadrupole_coupling_size_MHz": 6.92, "highest_NQR_line_MHz": 1.86}, "O3": {"Vzz_1e21_V_per_m2": 10.4, "asymmetry": 0.87, "isotope": "17O", "quadrupole_coupling_size_MHz": 6.41, "highest_NQR_line_MHz": 1.73}, "O4": {"Vzz_1e21_V_per_m2": -14.5, "asymmetry": 0.11, "isotope": "17O", "quadrupole_coupling_size_MHz": 8.97, "highest_NQR_line_MHz": 2.69}, "O5": {"Vzz_1e21_V_per_m2": -10.0, "asymmetry": 0.99, "isotope": "17O", "quadrupole_coupling_size_MHz": 6.2, "highest_NQR_line_MHz": 1.64}, "O6": {"Vzz_1e21_V_per_m2": -14.4, "asymmetry": 0.14, "isotope": "17O", "quadrupole_coupling_size_MHz": 8.94, "highest_NQR_line_MHz": 2.67}}}, "ground_state": {"method": "r²SCAN+rVV10", "program": "dft", "energy_above_hull_meV_per_atom": 193, "magnetic_order": "antiferromagnetic"}, "notes_on_the_results": {"notes": ["By Löwdin's projections, N1's p orbital along the axis of Vzz holds 1.56 electrons, and the two across it 1.19 each on average; N2's p orbital along the axis of Vzz holds 1.50 electrons, and the two across it 1.18 each on average; N3's p orbital along the axis of Vzz holds 1.58 electrons, and the two across it 1.18 each on average. These counts move charge from anions to cations, so they compare only between sites with like neighbours, and to about 0.03 electron. In our tests such counts followed large changes of a gradient, but not always those of about 10%.", "Where the asymmetry is near 1, Vzz's sign and axis say little."]}, "run_times": {"this_property": ["r²SCAN+rVV10 single point with electric field gradients (79 atoms, 50 k-points, spin-polarised): 5.7 min on 16 vCPUs (Intel Xeon).", "r²SCAN+rVV10 single point (79 atoms, 50 k-points, spin-polarised): 5.1 min on 16 vCPUs (Intel Xeon).", "Together these used 2.9 vCPU-hours."]}}